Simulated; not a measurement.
{"formula": "SrZn3As3", "space_group": "P6_3/m", "property": "electric field gradients and quadrupole couplings", "method": {"name": "r²SCAN+rVV10", "program": "dft", "known_error": "In our tests on 74 crystals, 83 quadrupole couplings of various elements lay typically 10% from the measured ones, and within 25% four times in five, though small ones can be far off."}, "notes": ["The gradients are for atoms at rest. Vzz is the tensor's principal value of largest size. A coupling is the size of eQVzz/h, for the isotope's tabulated quadrupole moment Q (Stone, IAEA, INDC(NDS)-0833, 2021)."], "caution": "Some of these results are doubtful; see the notes after them.", "structure": {"cell": {"a": 9.73, "c": 4.182}, "sites": [["Sr", "2c", "1/3", "2/3", 0.25], ["Zn", "6h", 0.3915, 0.055, 0.25], ["As", "6h", 0.4079, 0.3149, 0.25]], "relaxed_in": "r²SCAN+rVV10", "starting_structure": "a calculated one from the Alexandria database"}, "values": {"sites": {"Sr": {"Vzz_1e21_V_per_m2": -3.75, "asymmetry": 0.0, "isotope": "87Sr", "quadrupole_coupling_size_MHz": 27.6, "highest_NQR_line_MHz": 4.61}, "Zn": {"Vzz_1e21_V_per_m2": 4.84, "asymmetry": 0.24, "isotope": "67Zn", "quadrupole_coupling_size_MHz": 14.3, "highest_NQR_line_MHz": 4.24}, "As": {"Vzz_1e21_V_per_m2": 7.12, "asymmetry": 0.11, "Vzz_axis": "at right angles to c", "isotope": "75As", "quadrupole_coupling_size_MHz": 53.5, "highest_NQR_line_MHz": 26.8}}}, "ground_state": {"method": "r²SCAN+rVV10", "program": "dft", "energy_above_hull_meV_per_atom": 140, "magnetic_order": "none"}, "notes_on_the_results": {"notes": ["Among the atoms of As, Vzz lies along 3 different directions.", "By Löwdin's projections, As's p orbital along the axis of Vzz holds 1.40 electrons, and the two across it 1.47 each on average. These counts move charge from anions to cations, so they compare only between sites with like neighbours, and to about 0.03 electron. In our tests an imbalance of under 0.2 electron followed the gradient poorly.", "At Sr and Zn, a coarser mesh of k-points may change the gradient by up to a quarter, or by 0.04 × 10²¹ V/m² where it is small."]}, "run_times": {"this_property": ["r²SCAN+rVV10 single point with electric field gradients, 2 runs (14 atoms): 8 s (300 k-points) and 21 s (735 k-points) on 16 vCPUs.", "r²SCAN+rVV10 single point (14 atoms, 300 k-points): 19 s on 16 vCPUs (Intel Xeon).", "Together these used 13 vCPU-minutes."]}}